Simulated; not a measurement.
{"formula": "Hf2ZrGeO8", "space_group": "I-42m", "property": "electric field gradients and quadrupole couplings", "method": {"name": "r²SCAN", "program": "dft", "known_error": "In our tests on 74 crystals, 83 quadrupole couplings of various elements lay typically 10% from the measured ones, and within 25% four times in five, though small ones can be far off."}, "notes": ["The gradients are for atoms at rest. Vzz is the tensor's principal value of largest size. A coupling is the size of eQVzz/h, for the isotope's tabulated quadrupole moment Q (Stone, IAEA, INDC(NDS)-0833, 2021). A site's number counts its element's sites in the structure's order.", "Spin–orbit coupling is left out, which can move the gradients at and beside Hf. In our tests it moved some heavy elements' by next to nothing, and Bi's in Bi₂Se₃ by over half.", "The remaining notes are on the crystal's structure and ground state.", "The gap in r²SCAN is typically 20 to 30% too narrow, by our tests."], "values": {"sites": {"Hf": {"Vzz_1e21_V_per_m2": 25.4, "asymmetry": 0.0, "isotope": "177Hf", "quadrupole_coupling_size_MHz": 2070, "highest_NQR_line_MHz": 444}, "Zr": {"Vzz_1e21_V_per_m2": -7.41, "asymmetry": 0.0, "isotope": "91Zr", "quadrupole_coupling_size_MHz": 31.5, "highest_NQR_line_MHz": 9.46}, "Ge": {"Vzz_1e21_V_per_m2": 4.71, "asymmetry": 0.0, "isotope": "73Ge", "quadrupole_coupling_size_MHz": 22.3, "highest_NQR_line_MHz": 3.72}, "O1": {"Vzz_1e21_V_per_m2": -2.57, "asymmetry": 0.47, "Vzz_axis": "at 79° to its shortest bond (to Hf)", "isotope": "17O", "quadrupole_coupling_size_MHz": 1.59, "highest_NQR_line_MHz": 0.459}, "O2": {"Vzz_1e21_V_per_m2": 7.9, "asymmetry": 0.05, "Vzz_axis": "towards a neighbouring Ge", "isotope": "17O", "quadrupole_coupling_size_MHz": 4.89, "highest_NQR_line_MHz": 1.47}}}, "structure": {"cell": {"a": 4.993, "c": 10.47}, "sites": [["Hf", "4d", 0, 0.5, 0.25], ["Zr", "2a", 0, 0, 0], ["Ge", "2b", 0, 0, 0.5], ["O", "8i", 0.1974, 0.1974, 0.1604], ["O", "8i", 0.2137, 0.2137, 0.4108]], "relaxed_in": "r²SCAN", "starting_structure": "a calculated one, made by putting other elements into a structure from the Materials Project or the Crystallography Open Database and relaxing it with the learned potential PET-OMat"}, "ground_state": {"method": "r²SCAN", "program": "dft", "energy_above_hull_meV_per_atom": 11, "magnetic_order": "none"}, "notes_on_the_results": {"notes": ["By Löwdin's projections, O1's p orbital along the axis of Vzz holds 1.71 electrons, and the two across it 1.64 each on average; O2's p orbital along the axis of Vzz holds 1.55 electrons, and the two across it 1.75 each on average. These counts move charge from anions to cations, so they compare only between sites with like neighbours, and to about 0.03 electron. In our tests an imbalance of under 0.2 electron followed the gradient poorly."]}, "run_times": {"this_property": ["r²SCAN single point with electric field gradients (12 atoms, 288 k-points): 15 s on 4 vCPUs (AMD EPYC).", "r²SCAN single point (12 atoms, 288 k-points): 19 s on 4 vCPUs (AMD EPYC).", "Together these used 2.3 vCPU-minutes."]}}